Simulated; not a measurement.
{"formula": "BiMg30VO32", "space_group": "P4/mmm", "property": "magnetic ground state among collinear orders", "method": {"name": "r²SCAN+U (U = 1 eV on V)", "program": "dft", "known_error": "On oxides and halides with a U in our tests, it told rightly whether a magnet has a net moment or is an antiferromagnet in 158 of 184, missed measured ordered moments by 0.3 μB on average, and gave an order to 10 of 11 that really have none. Its competing phases and elements may have used any of our builds. Put on one zero, their energies agreed within 0.13 meV per atom in nine of ten, but about one magnetic run in fifty ended in another state."}, "notes": ["The moments are spins alone, and a site's is that within a sphere whose radius is about 0.4 of its atom's shortest bond.", "A label such as O1 counts that element's sites, in the structure's order.", "The values with spin–orbit coupling rest on a further run, with no atom moved and the spins started along c. All the others leave it out.", "The ground state's band edges weren't searched for again with spin–orbit coupling, so its gap with that may be too wide. The ground state's two gaps alone don't show whether spin–orbit coupling has inverted the bands.", "In our tests on oxides, the gap in r²SCAN with a U missed measured ones by 0.5 eV on average, and was about as often too wide as too narrow.", "With spin–orbit coupling a gap in r²SCAN+U is usually too narrow, unless the bands are inverted, so it needn't be nearer the real one than the gap without."], "caution": "Some of these results are doubtful; see the notes after them.", "structure": {"cell": {"a": 8.486, "c": 8.625}, "sites": [["Bi", "1a", 0, 0, 0], ["Mg", "1b", 0, 0, 0.5], ["Mg", "1d", 0.5, 0.5, 0.5], ["Mg", "2e", 0, 0.5, 0.5], ["Mg", "2f", 0, 0.5, 0], ["Mg", "4j", 0.2557, 0.2557, 0], ["Mg", "4k", 0.2507, 0.2507, 0.5], ["Mg", "8s", 0.2532, 0, 0.2572], ["Mg", "8t", 0.2497, 0.5, 0.2514], ["V", "1c", 0.5, 0.5, 0], ["O", "2g", 0, 0, 0.2843], ["O", "2h", 0.5, 0.5, 0.2537], ["O", "4i", 0, 0.5, 0.2535], ["O", "4l", 0.2707, 0, 0], ["O", "4m", 0.2566, 0, 0.5], ["O", "4n", 0.248, 0.5, 0], ["O", "4o", 0.2513, 0.5, 0.5], ["O", "8r", 0.2503, 0.2503, 0.2492]], "relaxed_in": "r²SCAN+U (U = 1 eV on V)", "starting_structure": "a calculated one from the Materials Project"}, "values": {"magnetic_order": "antiferromagnetic", "kind_of_order_is_decided_in_this_method": true, "net_moment_μB_per_formula_unit": 0.0, "site_moments_μB": {"Bi": [0.12, -0.12], "V": [2.23, -2.23], "O1": [0.12, -0.12]}, "with_spin_orbit": {"sizes_of_spin_moments_μB": {"V": 2.23}}, "without_it_on_the_same_k_points": {"sizes_of_spin_moments_μB": {"V": 2.23}}, "list_of_orders": [{"order": "the ground state's order (spins opposed in none of the V–V pairs at 8.49 Å and all at 8.63 Å)", "energy_meV_per_magnetic_atom": -2.2}, {"order": "parallel spins", "energy_meV_per_magnetic_atom": 0}, {"order": "spins opposed in half of the V–V pairs at 8.49 Å and none at 8.63 Å", "energy_meV_per_magnetic_atom": 196}, {"order": "spins opposed in all of the V–V pairs at 8.49 Å and none at 8.63 Å", "energy_meV_per_magnetic_atom": 196}]}, "ground_state": {"method": "r²SCAN+U", "program": "dft", "energy_above_hull_meV_per_atom": 117}, "notes_on_the_results": {"notes": ["By their coarse meshes of k-points, the list's energies can be several meV off.", "Spins are parallel out to 8.49 Å, and opposed in all of the V–V pairs at 8.63 Å and in none at 12.00 Å. The spins form alternating (001) layers, 8.6 Å apart. With its spins parallel, the net moment is 4.00 μB per formula unit, which counts the spin outside the spheres too.", "This is the lowest state found from seven collinear starts. The list's distances and energies, per V, are from rougher runs with fewer k-points, on the structure relaxed from parallel spins. With the full k-points, and relaxed only where that promised a gain, this state lies 2.3 meV per V below parallel spins. Relaxing this order promised next to no gain, so its structure is the one to which the parallel start relaxed. The list leaves out further states, from +196 up. In the list, the state at +196 is a metal."]}}